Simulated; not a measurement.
{"material": "amorphous SiO₂/largely crystalline HfO₂ with an oxide layer of 75% Be and 25% Ge", "family": "dipole layers between amorphous silica and largely crystalline hafnia", "design": {"dopant": "Be", "codopant": "Ge", "share": 25}, "added_cations_1e14_per_cm2": {"Be": 5.44, "Ge": 1.81}, "method": "Learned potentials made this structure. NEP89 quenched the two films, and PET-MAD relaxed them, and then, with every mass set to 25 u, melted the middle of the stack at 5000 K, held it at 3200 K for 4.5 ps, cooled it to 1400 K in 9 ps and then to 100 K, and relaxed it. r²SCAN at 500 eV (PAW, Γ point, dipole correction) then relaxed it for up to 12 steps, towards 0.12 eV/Å. Atoms tagged 0 stayed where the potentials put them, and those tagged 2 moved as one body. The undoped stacks' and crystalline oxides' values were calculated beforehand in the DFT code, with the same PAW files. A threshold shift is the vacuum step of a blank, which is the same stack with a layer of HfO₂, less this stack's.", "check_against_measurements": "This method missed its check: for six elements, differences between mean shifts were 0.32 V off, where 0.25 was allowed and predicting no change gives 0.44. That supports a large change's direction, and not its size. The other quantities are unchecked. No measured shift was compared for Be. No measured shift was compared for Ge.", "limits": "There is no silicon channel, gate metal or fixed charge, and the layer was put at the interface by hand. The potentials have no explicit long-range electrostatics. PET-MAD's energies favour large dipoles more than r²SCAN's do, so it probably exaggerates differences between layers. The slab's free faces can set its gap. The melt's height is fixed by an assumed volume for each oxide, which the added thickness mostly repeats.", "note": "This is one small glass. Its step scatters from glass to glass by 0.6 to 1.2 V, depending on the layer, so only the mean of many is a prediction. A state's shares are as the DFT code divides it among the atoms, and another division would give other shares.", "zero_of_the_shifts": "The blank only adds HfO₂ to HfO₂, which should shift nothing, yet its vacuum step lies 0.26 ± 0.05 V from that of the stack with no layer, for an unknown cause. So the zero of these shifts is unsure by about that much, and those from the blank were mostly more negative than the measured ones.", "threshold_shift_of_all_cells_V": {"mean": 0.095, "standard_error": 0.079, "cells": 124, "mean_from_the_stack_with_no_layer": 0.355}, "r2SCAN": {"vacuum_step_hafnia_less_silica_eV": -1.113, "slab_gap_eV": 4.435, "highest_filled_state_shares": {"O": 0.96, "Si": 0.0, "Hf": 0.04, "Be": 0.0, "Ge": 0.0}, "lowest_empty_state_shares": {"O": 0.55, "Si": 0.01, "Hf": 0.3, "Be": 0.01, "Ge": 0.13}, "threshold_shift_V": -0.177, "largest_force_left_eV_per_angstrom": 0.053, "dopants": {"Be": {"effective_coordination_number": 3.39, "oxygen_bond_angstrom": 1.595, "share_of_its_oxygens_on_Si": 0.35, "share_of_its_oxygens_on_Hf": 0.76}, "Ge": {"effective_coordination_number": 3.89, "oxygen_bond_angstrom": 1.769, "share_of_its_oxygens_on_Si": 0.0, "share_of_its_oxygens_on_Hf": 0.86}}, "Si_O_Si_bridges": 40, "oxygens_on_one_Si": 15, "O_O_bonds": 0}, "structure_from_the_learned_potentials": {"cell_angstrom": [10.5, 10.5, 28.0], "elements": "O Si O Si O O O Si Si Si Si O O O O O O O Si O O O O O O O O Si Si O O O Si Si Si Si O O O O O Si O Si Si O O Si O O O Si Si Si O O Si O O O O O O O O O O Si Si O O Si O O O Hf Hf O O O O Hf Hf O O Hf O O O Hf Hf O Hf O O O O O O Hf Hf Hf O Hf Hf O O O O O O O O O Hf Hf Hf O O O O Hf Hf O O O Hf O O Hf O Hf Hf O Hf O O O O Hf O O O O O O O O O O Be Be Ge Be Be O O Be Ge O O Be", "tags": "000111001000100001110011001000101100001100001110000111111100111110111110122111221122221221111121112222111211111111122221222222111121212122122222111111111111111111", "positions_angstrom": [[5.39, 8.342, 5.765], [2.246, 3.444, 5.849], [2.34, 6.485, 7.833], [2.22, 9.195, 11.425], [9.051, 5.714, 10.27], [8.417, 7.585, 11.803], [1.194, 2.421, 5.131], [0.856, 8.887, 6.347], [7.724, 4.646, 10.002], [4.861, 2.137, 6.463], [2.404, 6.354, 6.204], [0.125, 1.775, 7.456], [9.576, 8.927, 9.998], [1.341, 10.381, 5.91], [5.27, 7.155, 8.08], [6.27, 3.005, 6.475], [5.158, 4.375, 8.324], [3.469, 3.717, 10.128], [0.613, 1.297, 10.771], [7.716, 3.886, 15.725], [3.773, 2.955, 5.556], [7.704, 4.504, 8.359], [5.829, 0.787, 11.975], [4.658, 9.85, 13.849], [3.962, 6.274, 5.835], [1.108, 8.76, 7.945], [2.179, 8.118, 10.189], [6.443, 4.4, 7.328], [5.823, 9.786, 6.379], [7.312, 9.922, 5.79], [7.439, 0.07, 10.382], [1.628, 7.661, 5.609], [6.162, 3.907, 16.179], [9.066, 2.804, 12.112], [0.986, 2.712, 8.436], [5.941, 8.342, 8.936], [6.418, 5.698, 6.336], [5.719, 9.681, 8.007], [1.124, 10.404, 11.355], [1.946, 8.506, 12.854], [4.353, 1.982, 8.014], [0.433, 1.247, 5.953], [5.031, 0.62, 5.905], [8.786, 10.09, 6.342], [8.663, 7.601, 10.257], [5.487, 8.105, 10.472], [6.102, 6.933, 12.832], [1.553, 7.498, 8.846], [9.752, 8.802, 6.079], [9.444, 0.815, 5.491], [1.853, 4.984, 5.514], [3.02, 4.877, 11.174], [0.162, 5.287, 9.876], [5.566, 6.68, 11.348], [9.755, 1.044, 9.949], [0.166, 2.479, 11.797], [4.407, 0.263, 12.566], [5.84, 2.473, 10.005], [0.121, 3.906, 9.083], [8.699, 10.322, 7.958], [7.541, 7.824, 9.089], [6.521, 5.52, 10.611], [5.784, 5.27, 16.928], [0.191, 6.683, 9.074], [1.638, 1.861, 9.646], [2.088, 3.343, 7.448], [1.455, 5.312, 10.831], [8.83, 10.313, 9.547], [4.642, 3.104, 9.178], [8.276, 3.341, 10.768], [3.51, 1.522, 13.047], [5.295, 6.881, 6.479], [6.195, 0.436, 19.218], [7.723, 0.465, 22.865], [7.395, 9.215, 21.051], [4.894, 5.676, 18.628], [1.156, 9.23, 14.512], [9.637, 2.498, 15.342], [10.164, 0.47, 22.814], [4.866, 9.221, 20.855], [5.083, 3.569, 15.02], [5.987, 9.922, 15.267], [1.032, 3.965, 21.34], [2.472, 3.963, 22.867], [4.913, 7.469, 22.813], [8.868, 5.715, 22.44], [7.437, 9.75, 13.421], [7.723, 3.965, 22.869], [2.145, 2.215, 21.052], [9.846, 5.412, 18.771], [4.903, 9.308, 18.762], [9.492, 1.424, 18.488], [5.03, 2.041, 18.766], [0.803, 7.147, 19.12], [2.473, 0.464, 22.866], [9.666, 8.923, 14.26], [5.78, 7.487, 19.125], [5.649, 3.951, 19.302], [7.395, 2.216, 21.053], [3.617, 5.714, 22.441], [3.618, 9.213, 22.44], [6.282, 3.966, 21.341], [1.85, 3.209, 15.264], [7.824, 7.694, 13.744], [9.017, 0.334, 14.456], [2.145, 9.215, 21.052], [9.131, 6.357, 14.69], [1.024, 9.94, 18.164], [6.828, 8.213, 15.434], [0.795, 7.795, 16.269], [3.485, 2.419, 17.477], [6.297, 2.591, 17.226], [0.784, 3.809, 19.138], [4.048, 6.117, 11.144], [1.872, 3.75, 17.353], [1.032, 0.465, 21.341], [8.869, 2.215, 22.442], [10.164, 3.97, 22.81], [10.118, 2.222, 20.856], [7.268, 0.975, 15.422], [7.723, 7.465, 22.866], [1.033, 7.465, 21.338], [8.868, 9.215, 22.441], [2.472, 7.463, 22.864], [10.117, 9.224, 20.855], [10.116, 5.724, 20.855], [8.336, 2.053, 16.929], [8.758, 3.769, 18.65], [4.894, 10.292, 16.94], [3.419, 3.153, 14.076], [2.145, 5.713, 21.052], [2.704, 0.454, 17.312], [6.282, 7.465, 21.34], [8.937, 6.732, 17.6], [6.282, 0.464, 21.34], [3.115, 5.134, 17.971], [7.395, 5.714, 21.054], [10.164, 7.47, 22.811], [1.067, 1.654, 16.971], [3.618, 2.214, 22.442], [4.867, 2.22, 20.858], [4.913, 3.969, 22.813], [4.914, 0.466, 22.812], [4.866, 5.723, 20.857], [3.65, 9.947, 11.385], [2.522, 9.789, 15.765], [2.993, 4.394, 12.692], [3.214, 8.306, 18.118], [0.327, 5.138, 16.875], [0.606, 0.667, 14.358], [7.325, 0.234, 12.2], [9.746, 2.673, 19.31], [1.471, 8.23, 17.95], [10.397, 0.508, 17.59], [0.688, 1.981, 15.366], [8.925, 3.932, 13.207], [8.456, 1.362, 12.613], [8.827, 3.694, 14.675], [9.926, 6.57, 16.178], [3.595, 0.417, 19.123], [9.349, 0.192, 16.465], [6.284, 1.168, 10.531]]}, "structure_after_r2SCAN": {"cell_angstrom": [10.5, 10.5, 28.0], "elements": "O Si O Si O O O Si Si Si Si O O O O O O O Si O O O O O O O O Si Si O O O Si Si Si Si O O O O O Si O Si Si O O Si O O O Si Si Si O O Si O O O O O O O O O O Si Si O O Si O O O Hf Hf O O O O Hf Hf O O Hf O O O Hf Hf O Hf O O O O O O Hf Hf Hf O Hf Hf O O O O O O O O O Hf Hf Hf O O O O Hf Hf O O O Hf O O Hf O Hf Hf O Hf O O O O Hf O O O O O O O O O O Be Be Ge Be Be O O Be Ge O O Be", "tags": "000111001000100001110011001000101100001100001110000111111100111110111110122111221122221221111121112222111211111111122221222222111121212122122222111111111111111111", "positions_angstrom": [[5.39, 8.342, 5.765], [2.246, 3.444, 5.849], [2.34, 6.485, 7.833], [2.137, 9.134, 11.438], [9.032, 5.701, 10.255], [8.277, 7.491, 11.799], [1.194, 2.421, 5.131], [0.856, 8.887, 6.347], [7.71, 4.611, 10.007], [4.861, 2.137, 6.463], [2.404, 6.354, 6.204], [0.125, 1.775, 7.456], [9.518, 8.892, 10.048], [1.341, 10.381, 5.91], [5.27, 7.155, 8.08], [6.27, 3.005, 6.475], [5.158, 4.375, 8.324], [3.458, 3.668, 10.151], [0.562, 1.264, 10.786], [7.407, 3.545, 15.776], [3.773, 2.955, 5.556], [7.704, 4.504, 8.359], [5.72, 0.727, 11.935], [4.432, 9.918, 13.879], [3.962, 6.274, 5.835], [1.108, 8.76, 7.945], [2.148, 8.074, 10.2], [6.443, 4.4, 7.328], [5.823, 9.786, 6.379], [7.312, 9.922, 5.79], [7.365, 0.013, 10.346], [1.628, 7.661, 5.609], [5.856, 3.511, 16.24], [8.968, 2.681, 12.155], [0.986, 2.712, 8.436], [5.941, 8.342, 8.936], [6.418, 5.698, 6.336], [5.719, 9.681, 8.007], [1.081, 10.366, 11.348], [1.788, 8.385, 12.817], [4.353, 1.982, 8.014], [0.433, 1.247, 5.953], [5.031, 0.62, 5.905], [8.786, 10.09, 6.342], [8.595, 7.567, 10.274], [5.471, 8.065, 10.462], [5.933, 6.798, 12.812], [1.553, 7.498, 8.846], [9.752, 8.802, 6.079], [9.444, 0.815, 5.491], [1.853, 4.984, 5.514], [2.967, 4.827, 11.19], [0.142, 5.287, 9.864], [5.491, 6.615, 11.293], [9.703, 1.007, 9.969], [0.083, 2.391, 11.863], [4.283, 0.248, 12.526], [5.861, 2.469, 9.989], [0.121, 3.906, 9.083], [8.699, 10.322, 7.958], [7.525, 7.802, 9.061], [6.487, 5.474, 10.582], [5.429, 4.848, 17.007], [0.192, 6.67, 9.055], [1.586, 1.859, 9.673], [2.088, 3.343, 7.448], [1.409, 5.271, 10.848], [8.786, 10.276, 9.553], [4.646, 3.102, 9.183], [8.269, 3.325, 10.799], [3.328, 1.516, 12.861], [5.295, 6.881, 6.479], [5.818, -0.043, 19.284], [7.284, -0.023, 22.917], [6.956, 8.727, 21.104], [4.509, 5.216, 18.697], [0.908, 8.931, 14.49], [9.366, 2.179, 15.388], [9.725, -0.018, 22.866], [4.427, 8.733, 20.907], [4.782, 3.195, 15.063], [5.701, 9.718, 15.33], [0.593, 3.477, 21.392], [2.033, 3.476, 22.919], [4.474, 6.982, 22.866], [8.43, 5.227, 22.492], [7.233, 9.583, 13.363], [7.284, 3.477, 22.921], [1.706, 1.727, 21.105], [9.454, 4.977, 18.811], [4.529, 8.849, 18.807], [9.184, 0.984, 18.519], [4.689, 1.578, 18.798], [0.425, 6.717, 19.164], [2.034, -0.024, 22.918], [9.433, 8.666, 14.225], [5.381, 7.016, 19.191], [5.255, 3.48, 19.354], [6.956, 1.728, 21.105], [3.178, 5.226, 22.494], [3.179, 8.725, 22.492], [5.843, 3.478, 21.394], [1.574, 2.895, 15.282], [7.62, 7.518, 13.747], [8.772, 0.086, 14.447], [1.706, 8.727, 21.104], [8.805, 6.112, 14.736], [0.677, 9.536, 18.174], [6.576, 8.021, 15.395], [0.448, 7.424, 16.316], [3.137, 2.016, 17.554], [5.983, 2.188, 17.269], [0.384, 3.34, 19.178], [3.977, 6.07, 11.078], [1.509, 3.344, 17.392], [0.593, -0.023, 21.393], [8.43, 1.728, 22.494], [9.725, 3.482, 22.863], [9.679, 1.734, 20.908], [7.001, 0.717, 15.42], [7.284, 6.977, 22.918], [0.594, 6.977, 21.39], [8.429, 8.727, 22.493], [2.034, 6.976, 22.917], [9.678, 8.736, 20.907], [9.677, 5.236, 20.907], [8.053, 1.705, 16.977], [8.395, 3.312, 18.653], [4.583, 9.93, 17.006], [3.13, 3.009, 14.056], [1.706, 5.226, 21.104], [2.371, 0.052, 17.336], [5.843, 6.977, 21.393], [8.565, 6.315, 17.66], [5.843, -0.024, 21.392], [2.725, 4.728, 18.021], [6.956, 5.226, 21.106], [9.725, 6.982, 22.863], [0.742, 1.265, 16.97], [3.179, 1.726, 22.494], [4.428, 1.733, 20.91], [4.474, 3.481, 22.865], [4.475, -0.021, 22.865], [4.427, 5.236, 20.909], [3.583, 9.842, 11.388], [2.259, 9.399, 15.775], [2.918, 4.38, 12.729], [2.841, 7.893, 18.133], [-0.044, 4.741, 16.91], [0.373, 0.369, 14.376], [7.187, 0.111, 12.188], [9.415, 2.229, 19.348], [1.096, 7.816, 17.998], [10.072, 0.105, 17.586], [0.425, 1.662, 15.388], [8.76, 3.728, 13.316], [8.34, 1.216, 12.591], [8.552, 3.38, 14.751], [9.579, 6.214, 16.243], [3.229, -0.038, 19.15], [9.033, -0.162, 16.447], [6.248, 1.143, 10.522]]}, "run_times": ["melt and quench of 2 cells with the learned potential PET-MAD, 64 runs (162 atoms): 2,275 to 5,627 s each on 4 vCPUs (AMD EPYC, Intel Xeon).", "r²SCAN relaxation, 128 runs (162 atoms): 109 to 960 s each on 16 vCPUs (AMD EPYC, Intel Xeon).", "HSE06 single point, 4 runs (162 atoms): 334 to 816 s each on 16 vCPUs (AMD EPYC, Intel Xeon)."]}